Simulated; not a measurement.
{"formula": "SrRh2Zn2", "space_group": "I4/mmm", "property": "plasma frequency and Fermi velocity", "method": {"name": "r²SCAN", "program": "The DFT code and BoltzTraP2 26.3.1", "known_error": "In our tests on 28 metals, its plasma frequencies missed the measured ones by 13% in the median and were mostly too high, most of all in the magnets Fe and FeSn, at 1.7 and 2.6 times the measured."}, "notes": ["BoltzTraP2 interpolated the bands from 273 irreducible k-points. The sums over the Fermi surface are at 300 K, without spin–orbit coupling. The plasma frequency is Drude's, unscreened. All electrons are taken to have one mean free path λ, which isn't calculated. Correlations that make electrons heavier are left out."], "structure": {"cell": {"a": 4.266, "c": 20.759}, "sites": [["Sr", "4e", 0, 0, 0.1314], ["Rh", "4d", 0, 0.5, 0.25], ["Rh", "4e", 0, 0, 0.4341], ["Zn", "4c", 0, 0.5, 0], ["Zn", "4e", 0, 0, 0.3124]], "relaxed_in": "r²SCAN", "starting_structure": "a calculated one from the Alexandria database"}, "values": {"plasma_frequency_eV": 3.85, "rms_fermi_velocity_1e5_m_per_s": 4.43, "resistivity_times_mean_free_path_1e-16_ohm_m2": 17.0, "lowest_plasma_frequency_eV": 3.4, "highest_plasma_frequency_eV": 4.06, "resistivity_times_mean_free_path_along_best_axis_1e-16_ohm_m2": 15.8, "resistivity_times_mean_free_path_along_worst_axis_1e-16_ohm_m2": 19.9}, "ground_state": {"method": "r²SCAN", "program": "dft", "energy_above_hull_meV_per_atom": 70, "magnetic_order": "none"}, "notes_on_the_results": {"notes": ["The plasma frequency is 4.06 eV in the ab plane and 3.40 along c, with a root mean square of 3.85. On their own k-mesh, these sums have 0.55 states per eV and atom at the Fermi level.", "The resistivity times λ is 15.8 × 10⁻¹⁶ Ω m² in the ab plane and 19.9 along c, with a harmonic mean of 17.0."]}, "run_times": {"this_property": ["r²SCAN single point with band energies (10 atoms, 243 k-points, bands at 60 k-points): 24 s on 4 vCPUs (Intel Xeon).", "r²SCAN single point with band energies, 4 runs (10 atoms, 243 k-points): from 17 s (bands at 119 k-points) to 31 s (bands at 320 k-points) on 16 vCPUs (Intel Xeon), summing to 93 s.", "BoltzTraP2, band interpolation and Boltzmann transport, 3 runs (10 atoms, 5 bands): from 4 s (60 irreducible k-points) to 5 s (273 irreducible k-points) on 4 vCPUs (AMD EPYC), summing to 13 s.", "Together these used 27 vCPU-minutes."]}}